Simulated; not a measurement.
{"formula": "Ni3Cu", "space_group": "Pm-3m", "property": "vacancy", "of": {"defect": "Cu vacancy", "charge": 0}, "method": {"name": "r²SCAN supercell, relaxed in a fixed cell", "program": "dft", "known_error": "In 25 pure metals the vacancy's energy was 0.3 eV from the measured one on average and up to 1.1 eV off; no alloy or metallic compound was checked, and of magnetic compounds only two oxides, whose O vacancies were 0.3 and 0.9 eV too high."}, "notes": ["It is in a ferromagnetic supercell of 64 atoms that repeats every 9.9 Å.", "The remaining notes are on the crystal's structure and ground state.", "r²SCAN can give a metal moments that are too large, or that the real one lacks, and can choose the wrong order."], "caution": "Some of these results are doubtful; see the notes after them.", "structure": {"cell": {"a": 3.497}, "sites": [["Ni", "3c", 0, 0.5, 0.5], ["Cu", "1a", 0, 0, 0]], "relaxed_in": "r²SCAN", "starting_structure": "an ordered model of a disordered alloy, made by putting other elements into a structure from the Materials Project or the Crystallography Open Database and relaxing it with the learned potential PET-OMat"}, "values": {"formation_energy_with_its_atom_put_in_its_element_eV": 1.59, "the_same_with_no_atom_moved_eV": 1.68, "element_as": "fcc Cu (space group Fm-3m)", "change_of_net_moment_muB": 0.6}, "ground_state": {"method": "r²SCAN", "program": "dft", "energy_above_hull_meV_per_atom": 54, "magnetic_order": "ferromagnetic"}, "notes_on_the_results": {"notes": ["Relaxing moves the nearest atoms: 12 Ni by 0.04 Å inwards on average.", "A learned potential (PET-OMat) gave DFT its first guess, and found no other low minimum by pushing the atoms around this vacancy.", "The crystal lies above a mixture that has elemental Cu, so Cu's chemical potential in it may be above the element's, which would raise the energy by as much.", "The remaining notes are on the crystal's structure and ground state.", "Another structure of this formula, one from Alexandria in space group R-3m, lies 28 meV per atom below the crystal."]}, "run_times": {"this_property": ["The learned potential PET-OMat, relaxations of a supercell with a vacancy (63 atoms, 1 defect position): 30 s on 16 vCPUs (AMD EPYC).", "r²SCAN relaxation in a fixed cell, 2 runs (3×3×3 k-mesh, spin-polarised, 4 steps): 34 s (63 atoms) and 43 s (64 atoms) on 16 vCPUs (AMD EPYC).", "r²SCAN single point, 3 runs (spin-polarised): from 4 s (4 atoms, 432 k-points) to 2.0 min (63 atoms, 3×3×3 k-mesh) on 4 vCPUs (Intel Xeon), summing to 2.3 min.", "r²SCAN single point (63 atoms, 6×6×6 k-mesh, spin-polarised): 2.2 min on 16 vCPUs (AMD EPYC).", "Together these used 72 vCPU-minutes.", "Its runs, timed or not, include those on the perfect crystal, but not any shared ones behind its element's energy."]}}